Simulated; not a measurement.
{"formula": "TaMn4Ga", "space_group": "F-43m", "property": "magnetic ground state among collinear orders", "method": {"name": "r²SCAN", "program": "dft", "known_error": "On metals of V to Ni other than oxides and halides in our tests, it told rightly whether a magnet has a net moment or is an antiferromagnet in 82 of 96, made strong magnets' net moments 14% too large on average, and gave moments to 13 of 22 that have no magnetic order. Its competing phases and elements may have used any of our builds. Put on one zero, their energies agreed within 0.13 meV per atom in nine of ten, but about one magnetic run in fifty ended in another state."}, "notes": ["The moments are spins alone, and a site's is that within a sphere whose radius is about 0.4 of its atom's shortest bond.", "The values with spin–orbit coupling rest on a further run, with no atom moved and the spins started along c. All the others leave it out.", "Plain r²SCAN's moments in the antiferromagnetic metals that we tested were about right where the measured ones are large, but 1 to 2 μB too high where those are about 2 μB or less. Plain r²SCAN also gives moments, small or large, to many metals that have no magnetic order."], "caution": "Some of these results are doubtful; see the notes after them.", "values": {"magnetic_order": "antiferromagnetic", "kind_of_order_is_decided_in_this_method": true, "net_moment_μB_per_formula_unit": 0.0, "site_moments_μB": {"Mn": [2.3, -2.3]}, "with_spin_orbit": {"sizes_of_spin_moments_μB": {"Mn": 2.3}}, "without_it_on_the_same_k_points": {"sizes_of_spin_moments_μB": {"Mn": 2.3}}, "list_of_orders": [{"order": "the ground state's order (spins opposed in 2/3 of the Mn–Mn pairs at 2.39 Å, none at 2.44 Å and 2/3 at 4.18 Å)", "energy_meV_per_magnetic_atom": -183}, {"order": "spins opposed in 2/3 of the Mn–Mn pairs at 2.39 Å, 2/3 at 2.44 Å and 2/3 at 4.18 Å", "energy_meV_per_magnetic_atom": -103}, {"order": "spins opposed in none of the Mn–Mn pairs at 2.39 Å, 2/3 at 2.44 Å, 2/3 of the Mn–Ta pairs at 2.84 Å and 2/3 of the Mn–Mn pairs at 4.18 Å (0.2 μB on Ta)", "energy_meV_per_magnetic_atom": -86}, {"order": "Mn opposed to Ta (spins opposed in none of the Mn–Mn pairs at 2.39 Å, none at 2.44 Å, all of the Mn–Ta pairs at 2.84 Å and none of the Mn–Mn pairs at 4.18 Å) (0.6 μB on Ta and 1.4 μB on Mn)", "energy_meV_per_magnetic_atom": 0}]}, "structure": {"cell": {"a": 6.833}, "sites": [["Ta", "4a", 0, 0, 0], ["Mn", "16e", 0.6238, 0.6238, 0.6238], ["Ga", "4c", 0.25, 0.25, 0.25]], "relaxed_in": "r²SCAN", "starting_structure": "a calculated one from the Alexandria database"}, "ground_state": {"method": "r²SCAN", "program": "dft", "energy_above_hull_meV_per_atom": 158}, "notes_on_the_results": {"notes": ["By their coarse meshes of k-points, the list's energies can be several meV off.", "Spins are opposed in 2/3 of the Mn–Mn pairs at 2.39 Å and in none at 2.44 Å. The spins form (100) layers 1.7 Å apart, two up and two down.", "This is the lowest state found from 23 collinear starts. The list's distances and energies, per Mn, are from rougher runs with fewer k-points, on one structure close to the final one. With the two compared states relaxed and with the full k-points, this state lies 155 meV per Mn below parallel spins. The list leaves out further states, from −84 up.", "In its magnetic order, a distortion strains the crystal by up to 0.6% and shifts atoms by up to 0.03 Å, which is averaged out in the structure that is given."]}}